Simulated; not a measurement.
{"formula": "Ba3AsS", "space_group": "P2_1/m", "property": "Bader charges", "method": {"name": "r²SCAN+rVV10, with Bader's analysis of the density", "program": "our DFT code", "known_error": "In our tests on over 100 crystals, our DFT code's and VASP's mean charges of an element differed by 0.01 e in the median, and by about 0.3 e at most, in perchlorates, where our DFT code's match a calculation with all the electrons."}, "notes": ["Sites are numbered by element in the order of the structure's list, and are given only where an element's atoms differ by 0.05 e or more.", "A Bader charge is not an oxidation state: in a salt it's usually smaller, and in an alloy it also counts how the atoms share the space.", "Our own script averages the atoms' charges, and gives any maximum of the density on a bond between two like atoms of a non-metal or metalloid to those atoms.", "Electrons between the atoms, as in an electride, count as an atom's unless the density has a maximum there.", "The remaining notes are on the crystal's structure and ground state.", "r²SCAN+rVV10 can give a metal moments that are too large, or that the real one lacks, and can choose the wrong order."], "caution": "The crystal's structure or ground state is in some doubt; see the notes after the results.", "structure": {"cell": {"a": 9.51, "b": 4.451, "c": 9.509, "beta": 104.2}, "sites": [["Ba", "2e", 0.0773, 0.25, 0.3318], ["Ba", "2e", 0.2672, 0.25, 0.015], ["Ba", "2e", 0.5949, 0.25, 0.3559], ["As", "2e", 0.6773, 0.25, 0.7181], ["S", "2e", 0.1675, 0.25, 0.6727]], "relaxed_in": "r²SCAN+rVV10", "starting_structure": "a calculated one from the Alexandria database"}, "values": {"mean_charges_e": {"Ba": 1.14, "As": -1.93, "S": -1.5}, "charges_of_unlike_sites_e": {"Ba1": 1.32, "Ba2": 0.82, "Ba3": 1.29}, "mean_basin_volumes_Å3": {"Ba": 36.6, "As": 47.1, "S": 38.1}}, "ground_state": {"method": "r²SCAN+rVV10", "program": "our DFT code", "energy_above_hull_meV_per_atom": 78, "magnetic_order": "ferromagnetic", "kind_of_order_is_decided_in_this_method": false}, "notes_on_the_results": {"notes": ["The remaining notes are on the crystal's structure and ground state.", "The magnetic order is undecided, since a rougher run with opposed spins, which are slight within the atomic spheres, ended near or below parallel spins and wasn't followed up."]}, "run_times": {"this_property": ["Our DFT code, r²SCAN+rVV10 single point with Bader charges (10 atoms, 252 k-points, spin-polarised): 2.0 min on 16 vCPUs (AMD EPYC)."]}}